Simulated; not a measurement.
{"formula": "MnMoO4", "space_group": "Cmcm", "property": "magnetocrystalline anisotropy and orbital moments", "method": {"name": "r²SCAN with spin–orbit coupling, in the projected form, by second variation, without the spins' canting", "program": "dft", "known_error": "On insulators with first-row d³ or high-spin d⁵ ions in our tests, it missed the measured anisotropy by up to 0.35 meV per magnetic atom. On eight of those in the DFT code, second variation missed by up to 0.13 meV, which was half of that crystal's measured value, and gave the wrong sign for one with a tiny anisotropy. r²SCAN has no unique form for spins that can tilt. On 60 random magnets with small cells, in the DFT code but with older PAW data and coarser k-meshes, the spin–orbit part in its multicollinear form, which we trust less, differed from the projected form's by a median of 21%, and had the other sign for 6."}, "notes": ["Spin–orbit coupling is added to the collinear state by second variation. In r²SCAN the spin moments within atomic spheres are Mn ±4.13 μB. This calculation leaves out the U, so its moments and gap differ from the ground state's. Without spin–orbit coupling, and on a rough k-mesh, the gap is about 2.4 eV.", "The anisotropy is for 0 K, and includes the dipolar energy.", "The remaining notes are on the crystal's structure and ground state.", "In our tests on oxides of divalent Mn or Ni, the gap in r²SCAN with a U was mostly too narrow, by up to 1.8 eV.", "r²SCAN+U can choose the wrong magnetic order, or give one to a crystal that really has none."], "caution": "Some of these results are doubtful; see the notes after them.", "structure": {"cell": {"a": 5.853, "b": 8.766, "c": 6.599}, "sites": [["Mn", "4a", 0, 0, 0], ["Mo", "4c", 0, 0.3559, 0.25], ["O", "8f", 0, 0.2392, 0.0362], ["O", "8g", 0.2466, 0.9733, 0.25]], "relaxed_in": "r²SCAN+U (U = 1.7 eV on Mn and 2.7 eV on Mo)", "starting_structure": "a calculated one from the Open Quantum Materials Database"}, "values": {"anisotropy_constant_MJ_per_m3": 0.0006, "anisotropy_energy_meV_per_magnetic_atom": 0.0003, "hard_axis": "c", "direction_is_clear_of_the_known_error": false}, "ground_state": {"method": "r²SCAN+U", "program": "dft", "energy_above_hull_meV_per_atom": 20, "magnetic_order": "antiferromagnetic"}, "notes_on_the_results": {"notes": ["In the calculated order, spins are opposed in all of the Mn–Mn pairs at 3.30 Å. The real crystal's pattern can be another.", "The easiest direction comes out as b. Spins along a cost 0.0003 meV per magnetic atom more, and along c, the hardest, 0.0435. The barrier between the first two is K = 0.0006 MJ/m³, to within about 0.0001 from the k-points and their smearing. K is less than semilocal functionals usually miss by in an insulator, so which direction is easier isn't settled.", "In meV per magnetic atom, the energy along a less that along b is made of +0.0056 from spin–orbit coupling in second variation and −0.0053 from the dipolar fields between the atoms (without a sample's shape). Half the change in each element's spin–orbit energy is Mn +0.0062, Mo +0.0014, O −0.0010. That splits what two elements cause together equally between them, and would add up to the first part if second order were exact.", "Orbital moments projected on orthogonalised (Löwdin) atomic orbitals are all under 0.002 μB.", "The dipolar part is summed over the spin density of the run without spin–orbit coupling. It leaves out each atom's field on itself, taking an atom to be all the points that lie nearest to it. With touching spheres as the atoms, it would be −0.0145 meV per magnetic atom, in place of −0.0053.", "In its projected form, r²SCAN sees the spin density only along the direction that is being tested, so a tilt of the spins away from that direction has no exchange field. Symmetry lets the spins cant when they lie along some of these directions. The projected form leaves out the energy of that canting, which can exceed the whole anisotropy, and reverse its sign. Second variation in the multicollinear form, which includes canting but can also give an ion a false anisotropy, above all one of spin ½, would make the whole energy along a less that along b +0.0074 meV per magnetic atom, in place of +0.0003.", "The finest k-mesh has 288 points, with a smearing of 0.05 eV. The directions are compared by their free energies at that smearing. The PAW data and the cutoff, of 594 eV, are the defaults of the DFT code.", "The remaining notes are on the crystal's structure and ground state.", "The crystal lies 20 meV per atom above another structure of this formula, one from the Materials Project in space group P2/c."]}, "run_times": {"this_property": ["r²SCAN single point (24 atoms, 36 k-points, spin-polarised): 25 s on 4 vCPUs (Intel Xeon).", "NumPy and SciPy, dipolar sum over the spin density: 23 s on 4 vCPUs (Intel Xeon).", "r²SCAN single point with force-theorem magnetic anisotropy, continued from the converged state, 2 runs (24 atoms, 36 k-points, 288-point k-mesh for the non-self-consistent bands, spin-polarised): 4.2 to 5.8 min each on 4 vCPUs (Intel Xeon).", "Together these used 43 vCPU-minutes."]}}